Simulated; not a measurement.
{"formula": "Sn4O(PO4)2", "space_group": "P2_1/c", "property": "spin–orbit splittings at the band edges", "method": {"name": "r²SCAN with spin–orbit coupling", "program": "dft", "known_error": "In our tests on 11 semiconductors with no atom heavier than tellurium, r²SCAN's split-off energies were typically 5% under the measured ones (in Carrier and Wei, arXiv:cond-mat/0403409), while its gaps are usually too narrow, and its spin splittings have had only one test against measurement (Sakano et al., arXiv:1205.3005)."}, "notes": ["The bands, and so the gap, were made self-consistent with spin–orbit coupling, with no atom moved.", "The crystal has an inversion, which with time reversal keeps every level twofold, so no band's spins are split.", "Coordinates of k are in the reciprocal axes of the conventional cell.", "The remaining notes are on the crystal's structure and ground state.", "The gap in r²SCAN is typically 20 to 30% too narrow, by our tests."], "values": {"r²SCAN_gap_without_the_coupling_eV": 3.55, "r²SCAN_gap_with_the_coupling_eV": 3.53, "valence_top_at": "near k = (0.29, 0, −0.04)", "conduction_bottom_at": "near k = (0, 0.37, 0)", "valence_spin_splitting_meV": 0, "valence_spin_splitting_coefficient_α_eV_Å": 0, "conduction_spin_splitting_meV": 0, "conduction_spin_splitting_coefficient_α_eV_Å": 0}, "structure": {"cell": {"a": 7.432, "b": 9.544, "c": 14.729, "beta": 110.93}, "sites": [["Sn", "4e", 0.1021, 0.178, 0.3992], ["Sn", "4e", 0.166, 0.1228, 0.6712], ["Sn", "4e", 0.3455, 0.0222, 0.1187], ["Sn", "4e", 0.3566, 0.6647, 0.9048], ["P", "4e", 0.0718, 0.5735, 0.3375], ["P", "4e", 0.4044, 0.6611, 0.146], ["O", "4e", 0.02, 0.188, 0.2429], ["O", "4e", 0.0832, 0.5159, 0.6447], ["O", "4e", 0.1151, 0.5402, 0.8846], ["O", "4e", 0.1876, 0.6578, 0.4289], ["O", "4e", 0.1934, 0.6101, 0.1239], ["O", "4e", 0.206, 0.0225, 0.8063], ["O", "4e", 0.4214, 0.6831, 0.6697], ["O", "4e", 0.4639, 0.0749, 0.269], ["O", "4e", 0.4638, 0.6265, 0.0582]], "relaxed_in": "r²SCAN", "starting_structure": "a calculated one from the Materials Project"}, "ground_state": {"method": "r²SCAN", "program": "dft", "energy_above_hull_meV_per_atom": 2, "magnetic_order": "none"}, "notes_on_the_results": {"notes": ["Without the coupling, neither edge is a threefold level that lies clear of the other bands, so no split-off energy is given."]}, "run_times": {"this_property": ["r²SCAN+SOC single point with band energies (60 atoms, 12 k-points, with a search for the band edges over many further k-points): 91 s on 16 vCPUs (AMD EPYC)."]}}